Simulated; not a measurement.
{"formula": "EuTmCuS3", "space_group": "Cmcm", "property": "band gap", "method": {"name": "HSE06, without phonons or spin–orbit coupling", "program": "our DFT code", "known_error": "In our tests on three rock-salt chalcogenides of divalent europium, HSE06's gap was 1 to 1.5 eV narrower than the measured one, and we have no test on its other compounds."}, "notes": ["The least direct gap is taken within one spin.", "With divalent europium this gap depends on the code: VASP's is usually about 0.3 eV narrower than our DFT code's.", "Real 4f levels can lie within the gap, and absorb light below it.", "HSE06 with spin–orbit coupling isn't set up here for magnets.", "Coordinates of k are in the reciprocal axes of the conventional cell.", "The remaining notes are on the crystal's structure and ground state.", "Tm is calculated as trivalent, with its 4f electrons held in the core, so their moment and levels are left out. Its PAW file is pslibrary's, regenerated with an added f projector that was set by agreement with VASP.", "r²SCAN can make the volume of a compound of divalent Eu 5% too small. Tm's empty 4f level may really lie below the conduction band, and narrow the gap.", "r²SCAN puts europium's filled 4f states too high, so the real gap may be much wider than r²SCAN's.", "r²SCAN can choose the wrong magnetic order, or give one to a crystal that really has none."], "caution": "The crystal's structure or ground state is in some doubt; see the notes after the results.", "values": {"band_gap_eV": 1.5, "gap_type": "indirect", "valence_top_at": "Γ", "conduction_bottom_at": "zone-boundary point k = (0, 1, 0)", "least_direct_gap_eV": 1.56, "least_direct_gap_at": "zone-boundary point k = (0, 1, 0)", "band_gap_with_spin_orbit_eV": null}, "structure": {"cell": {"a": 3.875, "b": 12.784, "c": 10.035}, "sites": [["Eu", "4c", 0, 0.2502, 0.25], ["Tm", "4a", 0, 0, 0], ["Cu", "4c", 0, 0.5265, 0.25], ["S", "4c", 0, 0.9222, 0.25], ["S", "8f", 0, 0.3627, 0.568]], "relaxed_in": "r²SCAN", "starting_structure": "a calculated one from the Materials Project"}, "ground_state": {"method": "r²SCAN", "program": "our DFT code", "energy_above_hull_meV_per_atom": 0, "band_gap_eV": 0.2, "magnetic_order_without_the_4f_moments_of_Tm": "ferromagnetic", "kind_of_order_is_decided_in_this_method": false}, "notes_on_the_results": {"notes": ["Both edges belong to the majority spin.", "The remaining notes are on the crystal's structure and ground state.", "The magnetic order is undecided, since the lowest states are too close to rank with confidence."]}, "run_times": {"this_property": ["Our DFT code, HSE06 single point with band energies (12 atoms, 48 k-points, bands at 3 k-points, spin-polarised): 4.1 min on 16 vCPUs (AMD EPYC)."]}}